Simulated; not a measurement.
{"formula": "Cu2AuGaSe4", "space_group": "I-42m", "property": "electric field gradients and quadrupole couplings", "method": {"name": "r²SCAN", "program": "dft", "known_error": "These runs use's own PAW data, which differ from the ground state's."}, "notes": ["The gradients are for atoms at rest. Vzz is the tensor's principal value of largest size. A coupling is the size of eQVzz/h, for the isotope's tabulated quadrupole moment Q (Stone, IAEA, INDC(NDS)-0833, 2021).", "Spin–orbit coupling is left out, which can move the gradients at and beside Au. In our tests it moved some heavy elements' by next to nothing, and Bi's in Bi₂Se₃ by over half."], "caution": "Some of these results are doubtful; see the notes after them.", "values": {"sites": {"Cu": {"Vzz_1e21_V_per_m2": -0.57, "asymmetry": 0.0, "isotope": "63Cu", "quadrupole_coupling_size_MHz": 3.04, "highest_NQR_line_MHz": 1.52}, "Au": {"Vzz_1e21_V_per_m2": 4.07, "asymmetry": 0.0, "Vzz_axis": "along c", "isotope": "197Au", "quadrupole_coupling_size_MHz": 53.8, "highest_NQR_line_MHz": 26.9}, "Ga": {"Vzz_1e21_V_per_m2": -1.37, "asymmetry": 0.0, "isotope": "69Ga", "quadrupole_coupling_size_MHz": 5.68, "highest_NQR_line_MHz": 2.84}, "Se": {"Vzz_1e21_V_per_m2": -10.9, "asymmetry": 0.79}}}, "structure": {"cell": {"a": 5.674, "c": 11.041}, "sites": [["Cu", "4d", 0, 0.5, 0.25], ["Au", "2a", 0, 0, 0], ["Ga", "2b", 0, 0, 0.5], ["Se", "8i", 0.2399, 0.2399, 0.3665]], "relaxed_in": "r²SCAN", "starting_structure": "a calculated one from the Alexandria database"}, "ground_state": {"method": "r²SCAN", "program": "dft", "energy_above_hull_meV_per_atom": 76, "magnetic_order": "none"}, "notes_on_the_results": {"notes": ["By Löwdin's projections in the DFT code, Au's d orbitals hold 9.66 electrons, and dxy + dx²−y² − (dxz + dyz)/2 − dz² is −0.01, with z along the axis of Vzz. These counts move charge from anions to cations, so they compare only between sites with like neighbours, and to about 0.03 electron. A positive imbalance makes Vzz more positive, but uneven p orbitals, which aren't counted, often outweigh it.", "The gradient at Au is less sure than the known error says. Those of linear gold(I) were 11 to 38% too small, and those of square-planar gold(III) up to 1.9 mm/s off, most of all where the measured one is near zero.", "At Cu, Ga and Se, a coarser mesh of k-points may change the gradient by up to a quarter, or by 0.04 × 10²¹ V/m² where it is small."]}, "run_times": {"this_property": ["r²SCAN single point with electric field gradients (8 atoms, 2,304 k-points): 2.6 min on 4 vCPUs (Intel Xeon).", "r²SCAN single point with electric field gradients on a coarser k-mesh as a check (8 atoms, 1,024 k-points): 91 s on 4 vCPUs (Intel Xeon).", "r²SCAN single point (8 atoms, 600 k-points): 40 s on 4 vCPUs (AMD EPYC).", "Together these used 19 vCPU-minutes."]}}